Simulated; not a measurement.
{"formula": "DyCuPb", "space_group": "P6_3mc", "property": "Seebeck coefficient against doping and temperature", "of": {"carriers": "holes"}, "method": {"name": "Boltzmann equation at a constant relaxation time, on r²SCAN's bands with spin–orbit coupling", "program": "VASP 6.6.1 and BoltzTraP2 26.3.1", "known_error": "In our tests on six undoped semimetals at 300 K, it had the wrong sign in four, and missed the measured coefficients by 9 to 177 μV/K. In later tests with our DFT code on ScAs and WSi₂, whose bands overlap by over 1 eV, it had the right signs, and missed their small coefficients by up to 7 μV/K. Our only test on a doped crystal whose bands overlap by over 0.1 eV in r²SCAN was Cu₃SbSe₄, which is really a semiconductor, and there it missed measured coefficients by up to 340 μV/K."}, "notes": ["The bands are VASP's, with its own PAW files, since our DFT code can't give spin–orbit coupling with the PAW files that we made to hold 4f in the core. So their gap without the coupling can differ from the ground state's.", "Each mass is that of one parabolic band with as many holes and the same conductivity or Seebeck coefficient. Those are of the holes alone, and count the undoped crystal's own among them.", "The values without an axis are for grains of all orientations side by side.", "While one sign of carrier conducts, the coefficient depends on how the relaxation time changes with energy, and not on its length. The second set of values has scattering in proportion to the density of states, which in doped crystals missed measurements by more, nearly always falling short, and sometimes had the wrong sign. Among undoped semimetals it had the measured sign in CoSi, NbP, NbAs, TaAs and ScAs, but on r²SCAN's bands not in Fe₂VAl.", "Doping only moves the Fermi level in the static crystal's bands, which is crude at 10²¹ per cm³. Phonon drag and polarons are left out, and whether the crystal can be so doped or so heated isn't calculated.", "The remaining notes are on the crystal's structure and ground state.", "A real form can lie above another if it is made at high pressure or temperature. DFT can also misrank two forms, as r²SCAN puts rutile above anatase, and hcp Co above bcc.", "Dy is calculated as trivalent, with its 4f electrons held in the core, so their moment and levels are left out. Its PAW file is pslibrary's, regenerated with an added f projector that was set by agreement with VASP.", "The ground state's values with spin–orbit coupling are our DFT code's without it, plus the changes that VASP finds in r²SCAN, since our DFT code can't add it with our PAW files that hold 4f electrons in the core."], "caution": "Some of these results are doubtful; see the notes after them.", "values": {"net_doping_per_cm3": [1e+18, 1e+19, 1e+20, 1e+21], "seebeck_coefficient_microvolt_per_K": {"300 K": [-15, -15, -16, 6], "600 K": [-27, -27, -26, 11], "900 K": [-34, -34, -32, 13]}, "seebeck_coefficient_with_scattering_by_density_of_states_microvolt_per_K": {"300 K": [6, 6, 6, -24], "600 K": [19, 19, 19, -22], "900 K": [23, 23, 22, -17]}, "seebeck_coefficient_by_axis_microvolt_per_K": {"a": {"300 K": [-15, -15, -15, 1], "600 K": [-26, -26, -26, 3], "900 K": [-33, -32, -31, 2]}, "c": {"300 K": [-20, -19, -18, 24], "600 K": [-35, -34, -30, 44], "900 K": [-41, -41, -34, 53]}}, "conductivity_over_relaxation_time_1e18_per_ohm_m_s": {"300 K": [72, 72, 69, 59], "600 K": [72, 72, 69, 60], "900 K": [73, 73, 71, 63]}, "conductivity_over_relaxation_time_by_axis_1e18_per_ohm_m_s": {"a": {"300 K": [93, 92, 89, 71], "600 K": [92, 91, 88, 72], "900 K": [92, 91, 89, 76]}, "c": {"300 K": [32, 32, 30, 35], "600 K": [33, 33, 32, 36], "900 K": [36, 36, 35, 39]}}, "undoped_seebeck_coefficient_microvolt_per_K": {"300 K": -15, "600 K": -27, "900 K": -34}, "undoped_seebeck_coefficient_with_scattering_by_density_of_states_microvolt_per_K": {"300 K": 6, "600 K": 19, "900 K": 23}, "undoped_seebeck_coefficient_by_axis_microvolt_per_K": {"a": {"300 K": -15, "600 K": -26, "900 K": -33}, "c": {"300 K": -20, "600 K": -35, "900 K": -41}}, "undoped_conductivity_over_relaxation_time_1e18_per_ohm_m_s": {"300 K": 72, "600 K": 72, "900 K": 73}, "undoped_conductivity_over_relaxation_time_by_axis_1e18_per_ohm_m_s": {"a": {"300 K": 93, "600 K": 92, "900 K": 92}, "c": {"300 K": 32, "600 K": 33, "900 K": 36}}, "undoped_carriers_of_each_sign_per_cm3": {"300 K": 4.1e+20, "600 K": 4.3e+20, "900 K": 4.9e+20}, "fermi_level_below_the_valence_band_top_eV": {"300 K": [0.8, 0.8, 0.82, 1.08], "600 K": [0.81, 0.81, 0.83, 1.06], "900 K": [0.83, 0.83, 0.85, 1.05]}, "conductivity_mass_in_electron_masses": {"300 K": [0.27, 0.27, 0.28, 0.48], "600 K": [0.29, 0.29, 0.3, 0.48], "900 K": [0.31, 0.32, 0.32, 0.5]}, "seebeck_mass_in_electron_masses": {"300 K": [0.25, 0.25, 0.25, 0.2], "600 K": [0.24, 0.24, 0.24, 0.3], "900 K": [0.25, 0.25, 0.25, 0.37]}, "highest_power_factor_over_relaxation_time_1e10_W_per_m_K2_s": {"300 K": 0.2, "600 K": 0.75, "900 K": 1.0}, "doping_at_that_power_factor_per_cm3": {"300 K": 1e+21, "600 K": 1e+21, "900 K": 1e+21}, "seebeck_coefficient_at_that_power_factor_microvolt_per_K": {"300 K": 6, "600 K": 11, "900 K": 13}, "overlap_of_these_bands_eV": 0.96}, "structure": {"cell": {"a": 4.567, "c": 7.367}, "sites": [["Dy", "2a", 0, 0, 0], ["Cu", "2b", "1/3", "2/3", 0.1693], ["Pb", "2b", "1/3", "2/3", 0.7697]], "relaxed_in": "r²SCAN", "starting_structure": "a calculated one from the Materials Project"}, "ground_state": {"method": "r²SCAN", "program": "our DFT code", "energy_above_hull_meV_per_atom": 27, "magnetic_order_without_4f_moments": "none"}, "notes_on_the_results": {"notes": ["The undoped crystal's own electrons and holes change the coefficient by 10 μV/K or more up to 10²⁰ per cm³ at 300 K, up to 10²⁰ at 600 K and up to 10²¹ at 900 K, and the second set's often at heavier doping and lower temperature too. Those values, of which some even have their sign reversed, hang on the overlap, and on giving electrons and holes the same relaxation time. r²SCAN can close a real gap. In our DFT code and without spin–orbit coupling, HSE06 gives these bands no gap.", "The bands have an overlap of 0.96 eV, against an overlap of 0.96 eV without spin–orbit coupling. A narrow gap or an overlap can change much with the method, and these results with it. The 4f electrons of Dy are held in the core. That leaves out their moments, which would scatter the carriers, and their levels, which may lie in the gap and trap them.", "Within 0.3 eV of their top, the valence bands have maxima at a point near k = (0, 0, 0.17) (2 valleys). Here k is in the reciprocal axes of the conventional cell. Valleys with a barrier of under 15 meV between them count as one.", "BoltzTraP2 interpolated the bands from 668 k-points that symmetry leaves distinct, and misses further points in and around the overlap by about 2 meV.", "If the real crystal has a gap, even HSE06 may leave it too narrow or closed, since the structure was relaxed without one, which can move the bonds that set it.", "The undoped values hang on the overlap, and the coefficient above all on the assumption that electrons and holes have the same relaxation time. At 300, 600 and 900 K the two sets disagree even in its sign, so the bands alone don't settle it.", "The highest power factor is sought among the dopings of 10¹⁷ to 10²¹ per cm³ that give the coefficient the carriers' own sign, and leave the Fermi level within 0.5 eV of the overlap. At 300, 600 and 900 K it is still rising at one of those limits. At 300, 600 and 900 K its coefficient is under 100 μV/K in size, so the carriers' own conduction of heat would leave a poor thermoelectric.", "The remaining notes are on the crystal's structure and ground state.", "The crystal lies 27 meV per atom above another structure of this formula, one built by analogy with a form of DyAuPb, in space group F-43m."]}, "run_times": {"this_property": ["VASP, r²SCAN single point, 2 runs (6 atoms): 38 s (48 k-points, light settings) and 2.3 min (486 k-points) on 4 vCPUs (AMD EPYC).", "VASP, r²SCAN single point with band energies (6 atoms, 486 k-points, bands at 90 k-points): 2.1 min on 16 vCPUs (AMD EPYC).", "VASP, r²SCAN+SOC single point with band energies, 4 runs (6 atoms, 486 k-points): from 20 min (bands at 30 k-points) to 57 min (bands at 182 k-points) on 16 vCPUs (Intel Xeon), summing to 2.5 h.", "BoltzTraP2, band interpolation and Boltzmann transport (6 atoms, 22 bands, 668 irreducible k-points): 34 s on 4 vCPUs (Intel Xeon).", "BoltzTraP2, band interpolation and search for valleys (6 atoms, 22 bands, 668 irreducible k-points): 25 s on 4 vCPUs (Intel Xeon).", "Together these used 42 vCPU-hours."]}}